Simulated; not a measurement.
{"formula": "WMnRhIr", "space_group": "Pmmm", "property": "Bader charges", "method": {"name": "r²SCAN, with Bader's analysis of the density", "program": "our DFT code", "known_error": "In our tests on over 100 crystals, our DFT code's and VASP's mean charges of an element differed by 0.01 e in the median, and by about 0.3 e at most, in perchlorates, where our DFT code's match a calculation with all the electrons."}, "notes": ["A Bader charge is not an oxidation state: in a salt it's usually smaller, and in an alloy it also counts how the atoms share the space.", "Our own script averages the atoms' charges, and gives any maximum of the density on a bond between two like atoms of a non-metal or metalloid to those atoms.", "Electrons between the atoms, as in an electride, count as an atom's unless the density has a maximum there.", "The values leave out spin–orbit coupling.", "The remaining notes are on the crystal's structure and ground state.", "r²SCAN can give a metal moments that are too large, or that the real one lacks, and can choose the wrong order."], "values": {"mean_charges_e": {"W": 0.88, "Mn": 0.67, "Rh": -0.56, "Ir": -0.99}, "mean_basin_volumes_Å3": {"W": 13.7, "Mn": 9.9, "Rh": 15.0, "Ir": 17.5}}, "structure": {"cell": {"a": 3.76, "b": 3.858, "c": 3.868}, "sites": [["W", "1a", 0, 0, 0], ["Mn", "1g", 0, 0.5, 0.5], ["Rh", "1d", 0.5, 0, 0.5], ["Ir", "1f", 0.5, 0.5, 0]], "relaxed_in": "r²SCAN", "starting_structure": "a calculated one from the Alexandria database"}, "ground_state": {"method": "r²SCAN", "program": "our DFT code", "energy_above_hull_meV_per_atom": 138, "magnetic_order": "ferrimagnetic"}, "run_times": {"this_property": ["Our DFT code, r²SCAN single point with Bader charges (4 atoms, 3,744 k-points, spin-polarised): 82 s on 16 vCPUs (Intel Xeon)."]}}